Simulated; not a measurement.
{"formula": "AsPSe4", "space_group": "C2/c", "property": "electric field gradients and quadrupole couplings", "method": {"name": "r²SCAN+rVV10", "program": "dft", "known_error": "In our tests on 74 crystals, 83 quadrupole couplings of various elements lay typically 10% from the measured ones, and within 25% four times in five, though small ones can be far off."}, "notes": ["The gradients are for atoms at rest. Vzz is the tensor's principal value of largest size. A coupling is the size of eQVzz/h, for the isotope's tabulated quadrupole moment Q (Stone, IAEA, INDC(NDS)-0833, 2021). A site's number counts its element's sites in the structure's order."], "caution": "Some of these results are doubtful; see the notes after them.", "values": {"sites": {"As": {"Vzz_1e21_V_per_m2": -6.82, "asymmetry": 0.78, "Vzz_axis": "along b", "isotope": "75As", "quadrupole_coupling_size_MHz": 51.3, "highest_NQR_line_MHz": 28.2}, "P": {"Vzz_1e21_V_per_m2": -1.27, "asymmetry": 0.33}, "Se1": {"Vzz_1e21_V_per_m2": 39.2, "asymmetry": 0.88}, "Se2": {"Vzz_1e21_V_per_m2": -44.8, "asymmetry": 0.37}}}, "structure": {"cell": {"a": 6.422, "b": 12.097, "c": 9.537, "beta": 107.27}, "sites": [["As", "4e", 0, 0.1365, 0.25], ["P", "4e", 0, 0.6035, 0.25], ["Se", "8f", 0.0854, 0.3051, 0.5772], ["Se", "8f", 0.2047, -0.001, 0.1528]], "relaxed_in": "r²SCAN+rVV10", "starting_structure": "a calculated one from the Alexandria database"}, "ground_state": {"method": "r²SCAN+rVV10", "program": "dft", "energy_above_hull_meV_per_atom": 112, "magnetic_order": "none"}, "notes_on_the_results": {"notes": ["By Löwdin's projections, As's p orbital along the axis of Vzz holds 0.95 electrons, and the two across it 0.88 each on average. These counts move charge from anions to cations, so they compare only between sites with like neighbours, and to about 0.03 electron. In our tests an imbalance of under 0.2 electron followed the gradient poorly.", "Where the asymmetry is near 1, Vzz's sign and axis say little.", "The remaining notes are on the crystal's structure and ground state.", "At its size, the gap in r²SCAN+rVV10 is typically 20 to 40% too narrow, by our tests, and can be under half the real one."]}, "run_times": {"this_property": ["r²SCAN+rVV10 single point with electric field gradients (12 atoms, 120 k-points): 14 s on 16 vCPUs (AMD EPYC).", "r²SCAN+rVV10 single point (12 atoms, 120 k-points): 10 s on 16 vCPUs (AMD EPYC).", "Together these used 6.4 vCPU-minutes."]}}